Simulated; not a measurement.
{"formula": "MgP2O6", "space_group": "C2/c", "property": "electronic permittivity and Born charges", "method": {"name": "HSE06 perturbation theory, with the ions held, on the structure from r²SCAN", "program": "dft", "known_error": "In our tests of HSE06 on 19 crystals without moments, the electronic permittivity was typically 2% from the measured one, and at worst 35% too low."}, "notes": ["The indices and the reflectance, at normal incidence, hold well below the gap and above the vibrations, and the polarisability is by Clausius and Mossotti's relation. A single permittivity is a mean over directions, and the single index and the reflectance follow from the mean electronic permittivity. The principal indices are listed lowest first, and the birefringence is their spread.", "Tensors have x along a and y in the plane of a and b, and a Born tensor is that of the atom at its site's listed position, with a row for each direction of the field. An element's sites are numbered in the structure's order.", "The structure's stability wasn't tested in HSE06.", "The remaining notes are on the crystal's structure and ground state.", "The gap in r²SCAN is typically 20 to 30% too narrow, by our tests."], "structure": {"cell": {"a": 11.749, "b": 8.261, "c": 9.982, "beta": 119.04}, "sites": [["Mg", "4c", 0.25, 0.25, 0], ["Mg", "4e", 0, 0.5526, 0.25], ["P", "8f", 0.0088, 0.2383, 0.4768], ["P", "8f", 0.1972, 0.0096, 0.6967], ["O", "8f", 0.0289, 0.3809, 0.4033], ["O", "8f", 0.0493, 0.2588, 0.9185], ["O", "8f", 0.0759, 0.1072, 0.1517], ["O", "8f", 0.1444, 0.146, 0.5665], ["O", "8f", 0.2016, 0.4191, 0.8246], ["O", "8f", 0.2333, 0.0795, 0.8474]], "relaxed_in": "r²SCAN", "starting_structure": "a calculated one from the Materials Project"}, "values": {"electronic_permittivity": 2.43, "refractive_index": 1.56, "principal_refractive_indices": [1.536, 1.567, 1.57], "birefringence": 0.035, "reflectance_below_the_gap": 0.048, "electronic_polarisability_Å3_per_formula_unit": 8.15, "electronic_permittivity_tensor": [[2.39, 0, 0.05], [0, 2.47, 0], [0.05, 0, 2.42]], "born_charges_e": [{"site": "Mg1", "mean": 2.25, "tensor": [[2.3, 0.13, -0.2], [0.01, 2.19, -0.02], [-0.3, 0.34, 2.27]]}, {"site": "Mg2", "mean": 2.42, "tensor": [[2.43, 0, -0.17], [0, 2.44, 0], [0, 0, 2.4]]}, {"site": "P1", "mean": 3.5, "tensor": [[3.29, 0.27, 0.3], [-0.34, 3.81, 0.14], [0.33, -0.22, 3.39]]}, {"site": "P2", "mean": 3.49, "tensor": [[3.3, -0.44, 0.46], [0.17, 3.62, 0.13], [0.4, 0.17, 3.54]]}, {"site": "O1", "mean": -1.46, "tensor": [[-1.19, -0.36, 0.22], [-0.3, -1.83, 0.46], [0.17, 0.48, -1.36]]}, {"site": "O2", "mean": -1.55, "tensor": [[-1.82, -0.08, 0.29], [-0.33, -1.31, 0.34], [0.3, 0.15, -1.51]]}, {"site": "O3", "mean": -1.66, "tensor": [[-1.51, 0.73, -0.56], [0.76, -1.99, 0.79], [-0.55, 0.77, -1.49]]}, {"site": "O4", "mean": -1.64, "tensor": [[-1.34, 0.57, -0.61], [0.48, -1.81, 0.83], [-0.57, 0.85, -1.76]]}, {"site": "O5", "mean": -1.57, "tensor": [[-2.04, -0.52, 0.05], [-0.36, -1.43, 0.24], [-0.13, 0.11, -1.24]]}, {"site": "O6", "mean": -1.45, "tensor": [[-1.07, 0.1, 0.04], [0.12, -1.36, -0.49], [0.2, -0.59, -1.9]]}]}, "measured": ["Measured on Mg(PO3)2 (amorphous): refractive index 1.4974 (at 546.1 nm)."], "ground_state": {"method": "r²SCAN", "program": "dft", "energy_above_hull_meV_per_atom": 0, "magnetic_order": "none"}, "run_times": {"this_property": ["HSE06 single point (36 atoms, 9 k-points): 18 s on 16 vCPUs (AMD EPYC).", "HSE06 DFPT permittivity and Born charges with their ground state (36 atoms, 9 k-points): 12 min on 16 vCPUs (AMD EPYC).", "Together these used 3.3 vCPU-hours."]}}